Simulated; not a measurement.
{"film": "amorphous InGaZnO₄ of low density (5.53 g/cm³)", "defect": "an oxygen vacancy", "method": "Plane-wave PAW DFT in VASP 6.6.1, with the potentials In_d, Ga_d_GW, Zn, O and H, at 450 eV, in a periodic amorphous cell of about 72 metal atoms, made self-consistent at the one k-point (¼, ¼, ¼). Each run begins with a rough one in PBEsol, which in a charged cell gives a BRMIX warning, as it starts from neutral atoms. Every run is a single point at a structure that r²SCAN relaxed in our DFT code, in a cell that a learned potential had quenched. A defect's structure is a minimum from a search about one site. It needn't be the lowest there, nor its charge the stable one. The cell has one defect for about 100 O, and a uniform background cancels any charge. Its O are matched to the perfect film's by the least movement, which also names any vacant site, and a distance from the defect is from the nearest of that site and its H. r²SCAN and LAK are meta-GGAs, and HSE06 is a screened hybrid. A hyperfine coupling, as ESR or ENDOR sees it, is between the cell's one unpaired electron and a nucleus, with the atoms at rest, scalar relativity and no spin–orbit coupling. It has an isotropic (Fermi contact) part and a dipolar one, and its principal values include both. The core's polarisation is included for O, and left out for the metals. The nuclear g-factors are 5.586 for ¹H, −0.758 for ¹⁷O, 1.231 for ¹¹⁵In, 1.344 for ⁶⁹Ga and 0.350 for ⁶⁷Zn, from PySCF's table. An atom's spin is that within its own sphere, so the atoms' spins add up to less than one, and H's small sphere holds only about 37% of a neutral H atom's. The spread is the share of the atoms over which the spin lies, by the participation ratio of their spins' sizes. The pattern's standard deviation is that in field of all the ESR lines together, resolved splittings included, from the couplings of all the cell's In, Ga and H, taken as those isotopes, over all directions, at a g of 2 and in a much greater field. It isn't one line's width, and where one nucleus gives most of it, ESR may see separate lines. In, Ga and Zn count as bonded to O within 2.65, 2.35 and 2.5 Å, and to H within 2.45, 2.2 and 2.25, and H to O within 1.3.", "film's_making": "The film is modelled by 8 cubic, periodic and stoichiometric cells of 168 atoms, with no surface and no hydrogen of their own. A learned potential cooled each from a melt, at 10 K/ps from 1,900 to 700 K, in a swollen box that it then released, which left it less dense, with wider voids. r²SCAN relaxed the cells to zero pressure, though a cube keeps a shear stress of about 1 GPa, and aged them: it put a vacancy (neutral, and +2) or a proton at each O, or a hydride beside each metal atom, relaxed, undid that and relaxed again, and kept any form that was over 0.04 eV lower with no O–O or metal–metal bond. A wider search can still find lower ones. A sputtered or ALD film isn't made so, and its structure may differ.", "known_errors": "Such a form is almost never the stable one, and many sites have none. Of about 2,100, 99% lay over the mean of the two neighbouring charges in HSE06, and a neutral H atom by 1.7 to 3.2 eV. In eight small radicals in r²SCAN, each element's largest principal values were on average within 3% of those of PySCF with all electrons. In another, whose spin lies in a p orbital of O, r²SCAN's isotropic part there was 50% too large, and HSE06's 4%. At a Zn with spin in its d shell, the core's term that is left out can exceed the isotropic coupling. In six defects' cells in r²SCAN, four k-points moved the largest isotropic coupling by at most 3%, though in three the gap closed, so a larger cell, which wasn't tried, might not hold the electron so. LAK's and HSE06's values are at r²SCAN's structure, and would differ at their own. No second code has repeated a film.", "lab_check": "Against the largest principal values at ten nuclei, of interstitial Zn in ZnSe, H in CaF₂, muonium in MgO and the radicals ZnH, GaO and InO, HSE06's median miss was 5%, with eight within 30%, which passes our bars of 15% and three quarters. r²SCAN's was 5%, and LAK's 6%. But the only Ga and In among them, in GaO and InO, were 46 and 68% too small in HSE06, 30 and 44% in r²SCAN, and 10 and 12% in LAK. We found no measured coupling of a vacancy, or in a film.", "series": "Hyperfine couplings: oxygen vacancies in amorphous InGaZnO₄ of low density (5.53 g/cm³)", "cell": {"name": "cell 1, site 145", "atoms_with_no_defect": "In24 Ga24 Zn24 O96", "side_Å": 13.11, "film's_density_g/cm³": 5.53}, "charge": "+1", "metals_about_the_vacant_site_in_the_perfect_film": "In3Ga", "atoms_within_4_Å_of_the_defect_or_described_below,_by_their_numbers_in_this_cell,_xyz_in_Å": "the vacant site: 0.00 0.00 0.00; O 91: -1.62 -0.67 0.18; O 99: 1.53 1.10 0.84; Ga 28: -1.50 -0.13 -1.54; In 13: 0.53 2.17 -0.70; In 3: -0.42 -2.05 1.13; O 147: -0.93 1.55 -2.08; O 162: -0.37 -1.24 -2.51; In 8: 2.61 -0.96 0.49; O 121: 1.77 0.99 -2.06; In 18: 0.71 0.87 2.78; O 84: -0.61 -0.76 2.85; Zn 48: 1.64 -0.90 -2.71; O 106: -1.27 3.41 -0.03; Zn 51: -3.50 -0.88 0.77; O 90: 2.91 -1.82 -1.47; O 158: -0.58 2.44 2.78; O 163: 2.38 -0.55 2.97; O 101: -3.20 0.05 -2.16; In 22: -2.33 2.73 1.73; Zn 64: 0.44 1.57 -3.65; Zn 61: 4.70 -3.90 1.53; O 80: 3.08 -2.77 1.30", "electrons": "one more than O²⁻, OH⁻, H⁻ and H₂ need", "spin's_spread": {"r²SCAN": 0.033, "LAK": 0.032, "HSE06": 0.027}, "atom_with_the_most_spin_in_its_sphere": {"r²SCAN": "In 3", "LAK": "In 3", "HSE06": "In 3"}, "nuclei,_which_are_any_H_and_the_atoms_with_the_most_spin_or_contact_density": [{"nucleus": "¹¹⁵In of atom 3", "neighbours": "O at 2.06, 2.10 and 2.16 Å; nearest metal In at 3.28 Å", "from_the_defect_Å": 2.38, "in_the_perfect_film": "O at 2.06, 2.07, 2.15, 2.19 and 2.32 Å; nearest metal Ga at 3.13 Å", "moved_from_there_Å": 0.22, "spin_in_s,_p_and_d": {"r²SCAN": "0.165 0.103 -0.006", "LAK": "0.176 0.107 -0.011", "HSE06": "0.194 0.103 -0.002"}, "isotropic_coupling_MHz": {"r²SCAN": 5171, "LAK": 5432, "HSE06": 5503}, "principal_values_MHz": {"r²SCAN": [5068, 5073, 5371], "LAK": [5324, 5329, 5643], "HSE06": [5392, 5399, 5719]}}, {"nucleus": "¹⁷O of atom 80", "neighbours_(and_how_many_O_each_metal_has)": "Zn at 1.95 Å (4 O), Zn at 1.99 Å (5 O), In at 2.04 Å (5 O)", "from_the_defect_Å": 4.35, "in_the_perfect_film": "Zn at 1.97 Å (4 O), In at 2.07 Å (5 O), In at 2.15 Å (6 O)", "moved_from_there_Å": 1.74, "spin_in_s,_p_and_d": {"r²SCAN": "0.004 0.087 0.000", "LAK": "0.004 0.092 0.000", "HSE06": "0.004 0.078 0.000"}, "isotropic_coupling_MHz": {"r²SCAN": -32.0, "HSE06": -30.3}, "principal_values_MHz": {"r²SCAN": [-14.4, -15.7, -65.8], "LAK": [-20.2, -21.0, -69.1], "HSE06": [-14.2, -15.4, -61.3]}}, {"nucleus": "¹⁷O of atom 91", "neighbours_(and_how_many_O_each_metal_has)": "Ga at 1.80 Å (4 O), Zn at 1.98 Å (4 O), In at 2.06 Å (3 O)", "from_the_defect_Å": 1.76, "in_the_perfect_film": "Zn at 1.91 Å (4 O), Ga at 1.94 Å (5 O), In at 2.06 Å (5 O)", "moved_from_there_Å": 1.1, "spin_in_s,_p_and_d": {"r²SCAN": "0.004 0.063 0.000", "LAK": "0.004 0.065 0.000", "HSE06": "0.004 0.062 0.000"}, "isotropic_coupling_MHz": {"r²SCAN": -31.6, "LAK": -33.8, "HSE06": -34.4}, "principal_values_MHz": {"r²SCAN": [-19.0, -19.3, -56.5], "LAK": [-21.8, -22.1, -57.5], "HSE06": [-21.7, -22.1, -59.5]}}, {"nucleus": "¹¹⁵In of atom 8", "neighbours": "O at 2.04, 2.05, 2.17, 2.35 and 2.52 Å; nearest metal Zn at 3.05 Å", "from_the_defect_Å": 2.82, "in_the_perfect_film": "O at 2.13, 2.15, 2.17, 2.25, 2.29 and 2.46 Å; nearest metal Zn at 3.02 Å", "moved_from_there_Å": 0.78, "spin_in_s,_p_and_d": {"r²SCAN": "0.001 0.008 0.008", "LAK": "-0.001 0.007 0.008", "HSE06": "0.004 0.010 0.008"}, "isotropic_coupling_MHz": {"r²SCAN": 25, "LAK": -39, "HSE06": 85}, "principal_values_MHz": {"r²SCAN": [8, 12, 56], "LAK": [-7, -53, -57], "HSE06": [65, 69, 121]}}, {"nucleus": "⁶⁷Zn of atom 61", "neighbours": "O at 1.99, 2.00, 2.09, 2.11 and 2.11 Å; nearest metal Zn at 3.01 Å", "from_the_defect_Å": 6.3, "in_the_perfect_film": "O at 1.92, 1.98, 1.98 and 1.99 Å; nearest metal Ga at 2.92 Å", "moved_from_there_Å": 0.35, "spin_in_s,_p_and_d": {"r²SCAN": "0.002 0.003 0.010", "LAK": "0.002 0.003 0.009", "HSE06": "0.002 0.003 0.005"}, "isotropic_coupling_MHz": {"r²SCAN": 7.6, "LAK": 8.5, "HSE06": 7.2}, "principal_values_MHz": {"r²SCAN": [4.8, 7.4, 10.6], "LAK": [5.9, 8.2, 11.5], "HSE06": [5.6, 6.7, 9.4]}}, {"nucleus": "¹¹⁵In of atom 18", "neighbours": "O at 2.03, 2.10, 2.12, 2.15 and 2.21 Å; nearest metal Ga at 2.91 Å", "from_the_defect_Å": 3.0, "in_the_perfect_film": "O at 2.03, 2.09, 2.14, 2.16 and 2.22 Å; nearest metal Ga at 2.93 Å", "moved_from_there_Å": 0.05, "spin_in_s,_p_and_d": {"r²SCAN": "-0.001 -0.001 0.000", "LAK": "-0.001 -0.002 0.000", "HSE06": "-0.001 -0.001 0.000"}, "isotropic_coupling_MHz": {"r²SCAN": -27.1, "LAK": -28.9, "HSE06": -25.4}, "principal_values_MHz": {"r²SCAN": [-26.6, -26.9, -27.7], "LAK": [-28.2, -28.7, -29.7], "HSE06": [-25.1, -25.3, -25.9]}}], "ESR_pattern's_standard_deviation_mT": {"whole": {"r²SCAN": 530.8, "LAK": 557.6, "HSE06": 565.0}, "without_the_nucleus_that_adds_most": {"r²SCAN": 4.6, "LAK": 5.7, "HSE06": 9.6}}, "run_times": ["r²SCAN single point with spin, and hyperfine couplings, in VASP (167 atoms): 2,141 s on 16 vCPUs (Intel Xeon).", "LAK single point with spin, and hyperfine couplings, in VASP (167 atoms): 1,914 s on 16 vCPUs (Intel Xeon).", "HSE06 single point with spin, and hyperfine couplings, in VASP (167 atoms): 4,348 s on 32 vCPUs (AMD EPYC)."]}